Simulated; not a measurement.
{"formula": "BaRuZn3", "space_group": "Pm-3m", "property": "Bader charges", "method": {"name": "r²SCAN, with Bader's analysis of the density", "program": "our DFT code", "known_error": "In our tests on over 100 crystals, our DFT code's and VASP's mean charges of an element differed by 0.01 e in the median, and by about 0.3 e at most, in perchlorates, where our DFT code's match a calculation with all the electrons."}, "notes": ["A Bader charge is not an oxidation state: in a salt it's usually smaller, and in an alloy it also counts how the atoms share the space.", "Our own script averages the atoms' charges, and gives any maximum of the density on a bond between two like atoms of a non-metal or metalloid to those atoms.", "Electrons between the atoms, as in an electride, count as an atom's unless the density has a maximum there."], "caution": "The crystal's structure or ground state is in some doubt; see the notes after the results.", "structure": {"cell": {"a": 4.865}, "sites": [["Ba", "1a", 0, 0, 0], ["Ru", "1b", 0.5, 0.5, 0.5], ["Zn", "3c", 0, 0.5, 0.5]], "relaxed_in": "r²SCAN", "starting_structure": "a calculated one from the Alexandria database"}, "values": {"mean_charges_e": {"Ba": 1.3, "Ru": -0.93, "Zn": -0.13}, "mean_basin_volumes_Å3": {"Ba": 27.6, "Ru": 23.2, "Zn": 21.5}}, "ground_state": {"method": "r²SCAN", "program": "our DFT code", "energy_above_hull_meV_per_atom": 27, "magnetic_order": "none"}, "notes_on_the_results": {"notes": ["The remaining notes are on the crystal's structure and ground state.", "Another structure of this formula, one built by analogy with a form of BaRhZn₃, in space group Imma, lies 22 meV per atom below the crystal."]}, "run_times": {"this_property": ["Our DFT code, r²SCAN single point with Bader charges (5 atoms, 686 k-points): 11 s on 4 vCPUs (Intel Xeon)."]}}